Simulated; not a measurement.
{"formula": "Ba4Pt2I", "space_group": "R-3m", "property": "electric field gradients and quadrupole couplings", "method": {"name": "r²SCAN+rVV10", "program": "dft", "known_error": "In our tests on 74 crystals, 83 quadrupole couplings of various elements lay typically 10% from the measured ones, and within 25% four times in five, though small ones can be far off."}, "notes": ["The gradients are for atoms at rest. Vzz is the tensor's principal value of largest size. A coupling is the size of eQVzz/h, for the isotope's tabulated quadrupole moment Q (Stone, IAEA, INDC(NDS)-0833, 2021). A site's number counts its element's sites in the structure's order.", "Spin–orbit coupling is left out, which can move the gradients at and beside Pt and I. In our tests it moved some heavy elements' by next to nothing, and Bi's in Bi₂Se₃ by over half."], "caution": "Some of these results are doubtful; see the notes after them.", "structure": {"cell": {"a": 4.55, "c": 47.538}, "sites": [["Ba", "6c", 0, 0, 0.1246], ["Ba", "6c", 0, 0, 0.2798], ["Pt", "6c", 0, 0, 0.4225], ["I", "3a", 0, 0, 0]], "relaxed_in": "r²SCAN+rVV10", "starting_structure": "a calculated one from the Alexandria database"}, "values": {"sites": {"Ba1": {"Vzz_1e21_V_per_m2": 1.01, "asymmetry": 0.0, "isotope": "137Ba", "quadrupole_coupling_size_MHz": 5.74, "highest_NQR_line_MHz": 2.87}, "Ba2": {"Vzz_1e21_V_per_m2": -2.06, "asymmetry": 0.0, "isotope": "137Ba", "quadrupole_coupling_size_MHz": 11.7, "highest_NQR_line_MHz": 5.87}, "Pt": {"Vzz_1e21_V_per_m2": null}, "I": {"Vzz_1e21_V_per_m2": 5.44, "asymmetry": 0.0, "Vzz_axis": "along c", "isotope": "127I", "quadrupole_coupling_size_MHz": 90.6, "highest_NQR_line_MHz": 27.2}}}, "ground_state": {"method": "r²SCAN+rVV10", "program": "dft", "energy_above_hull_meV_per_atom": 0, "magnetic_order": "none"}, "notes_on_the_results": {"notes": ["In 10²¹ V/m², Vzz comes out as −5.05 (asymmetry 0.00) at Pt. That isn't given as a value, since it's what is left of large parts that cancel, on which our codes have disagreed.", "By Löwdin's projections, I's p orbital along the axis of Vzz holds 1.73 electrons, and the two across it 1.79 each on average. These counts move charge from anions to cations, so they compare only between sites with like neighbours, and to about 0.03 electron. In our tests an imbalance of under 0.2 electron followed the gradient poorly.", "At Ba1 and Ba2, a coarser mesh of k-points may change the gradient by up to a quarter, or by 0.04 × 10²¹ V/m² where it is small."]}, "run_times": {"this_property": ["r²SCAN+rVV10 single point with electric field gradients, 2 runs (7 atoms): 14 s (784 k-points) and 25 s (1,568 k-points) on 16 vCPUs (Intel Xeon).", "r²SCAN+rVV10 single point (7 atoms, 392 k-points): 42 s on 4 vCPUs (Intel Xeon).", "Together these used 13 vCPU-minutes."]}}